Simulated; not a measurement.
{"title": "NF₃ breaking its N–F bond, on bare zinc-blende ZnS(110)", "sort": "an etchant's dissociation", "process": "chemical etching, by neutral molecules or atoms in a vacuum, with no ions, light or solvent", "equation": "the surface + NF₃(g) → F (on 1 Zn) + NF₂ (on 1 S)", "notation": "A star marks an atom that is bound to the rest of the solid, a dot a dangling bond, and (g) one molecule or atom in the gas.", "surface": "bare zinc-blende ZnS(110).", "molecules": ["NF₃, nitrogen trifluoride"], "series": [{"series": "A molecule breaks one of its bonds on a bare surface (the surface: bare zinc-blende ZnS(110))", "what_changes": "the etchant", "here": "NF₃"}, {"series": "A molecule breaks one of its bonds on a bare surface (the etchant: NF₃)", "what_changes": "the surface and its site", "here": "bare zinc-blende ZnS(110)"}], "method": {"slab": "The slab was cut from the bulk crystal, with 5 atomic layers and a bare, relaxed back. The lowest 2 are held. For this record DFT relaxed all but the 24 held atoms of the slab's 60 (Zn₃₀S₃₀), in a periodic cell of 11.39 by 10.74 Å at 90° (1.22 nm²) that is 25 Å high.", "dft": "Plane-wave PAW DFT, with a cutoff of 570 eV (around which the plane waves fade out), a 2×2 mesh of k-points shifted from Γ by 0.5 and 0.5 of a step, Gaussian smearing of 0.01 eV and a dipole correction. Each gas is one molecule in a box, at the same cutoff. Structures were converged on r²SCAN+rVV10's own forces, to 0.03 eV/Å unless a doubt says otherwise, by our optimiser, in which a learned potential only chooses the next point. Each energy is then a single point with a search for lower electronic states, magnetic ones included. The values in HSE06-D3(BJ), rev-vdW-DF2, RPBE and ωB97M-V are such single points on r²SCAN+rVV10's structures, and not those methods' own minima or saddles. RPBE has no dispersion term, so can put a state that dispersion binds, as it does a large adsorbed molecule, far too high.", "search": "Paths were searched with the potential PET-MAD (PET-MAD-S 1.6, learned from r²SCAN without spin), with D3(BJ) added. From 4 choices of reacting atoms it relaxed 112 poses with the bonds half made, tried to climb from 16 of them to saddles, and drove the bonds from 10 other starts, and found 21 paths, repeats included. The choices were of these sorts: with only F drawn to Zn; with F drawn to Zn and N to S; with F drawn to Zn and N to Zn. 7 of the lowest paths were then tried in DFT. The record gives one that runs downhill from the gas if there is one, and otherwise the lowest, preferring those without side reactions. Each saddle has a negative curvature in DFT, and was followed down on both sides. A lower path, or another reaction altogether, may exist. Any barrier between the gas and the path's start wasn't searched for in DFT. Beside those counts, a second search from 40 new starts, with another learned potential, offered DFT one further path. The lowest product was sought from poses of the whole gas, and then by 653 relaxations in another learned potential, with the fragments set down at random sites or as in like cases' products. DFT relaxed 4 of the forms that those searches gave. The times that are listed leave out those searches' runs on the potentials.", "zero_point_terms": "They are harmonic, from the vibrations of 9 atoms at and around the reacting bonds, with all the others held.", "warnings": "The optimiser's points go through the program's interface for dynamics, which can warn of a trajectory's energy whenever the search jumps to an unrelated structure. A real change of electronic state at a given structure shows against its single point, and is then listed as a doubt."}, "known_errors": ["This sort of step hasn't been checked against measurements. Where 17 saddles from the same search were set against experiments, mostly for small molecules on silicon and metals, r²SCAN+rVV10's energy from the gas was off by 0.38 eV on average (70% of their mean size), and too low in 16.", "In a random 44 steps with a whole barrier, a harder search from another seed moved that by a mean 0.04 eV (3%), and lowered no highest saddle by over 0.05 eV, but in two it found only a barrier 0.3 or 0.5 eV (5 or 48%) higher. Of eight with a partial or stray path, it lowered one by 1.05 eV (75% of those barriers' mean). Of 11 with no barrier, it gave a saddle in one. ", "Energies are electronic ones, extrapolated to no smearing, with no zero-point, thermal or entropy terms and no spin–orbit coupling. They hold for this slab and coverage, and the slab's size wasn't varied for this case.", "The usual search tries only some starts, at nearby pairs of sites, so for a dissociation it can miss a much easier route, such as an attack from another side or by a farther atom."], "reacting_bonds": {"mechanism_searched": "One N–F bond parts. The halves were drawn towards open atoms of the surface, but are free to end anywhere, or to part further.", "site_and_mechanism": "with only F drawn to Zn", "bonds_to_break": ["F62–N61"], "pairs_that_the_search_drew_together": ["Zn49–F62"]}, "outcome": "One saddle was found on the path. The lowest product found with no other bond of the gas parted is another form of F (on 1 Zn) + NF₂ (on 1 S).", "values": [{"quantity": "barrier", "definition": "The energy of the saddle less that of the adsorbed complex. The path itself starts 0.06 eV above the latter, and no barrier between those two was calculated.", "eV": {"r²SCAN+rVV10": 0.32, "HSE06-D3(BJ)": 0.78, "rev-vdW-DF2": 0.22, "RPBE": 0.41, "ωB97M-V": 0.96}, "agreement": "The slab's 4 methods with dispersion span 0.74 eV, or 231% of r²SCAN+rVV10's value.", "zero_point_term_to_add_eV": {"r²SCAN+rVV10": -0.04}}, {"quantity": "saddle's energy from the gas", "definition": "The energy of the saddle less that of the reactants apart. It's negative where the saddle lies below the gas's level.", "eV": {"r²SCAN+rVV10": 0.03, "HSE06-D3(BJ)": 0.57, "rev-vdW-DF2": 0.04, "RPBE": 0.64, "ωB97M-V": 0.69}, "agreement": "The slab's 4 methods with dispersion agree on the sign, and span 0.66 eV.", "zero_point_term_to_add_eV": {"r²SCAN+rVV10": -0.01}}, {"quantity": "reverse barrier", "definition": "The energy of the saddle less that of the path's end.", "eV": {"r²SCAN+rVV10": 0.35, "HSE06-D3(BJ)": 0.66, "rev-vdW-DF2": 0.37, "RPBE": 0.34, "ωB97M-V": 0.92}, "agreement": "The slab's 4 methods with dispersion span 0.57 eV, or 163% of r²SCAN+rVV10's value.", "zero_point_term_to_add_eV": {"r²SCAN+rVV10": 0.0}}, {"quantity": "largest rise", "definition": "Each method's own largest rise from one state to a later one, between the reactants and the products, among the states that it calculated. In r²SCAN+rVV10 it's from the adsorbed complex to the saddle.", "eV": {"r²SCAN+rVV10": 0.32, "HSE06-D3(BJ)": 0.78, "rev-vdW-DF2": 0.22, "RPBE": 0.64, "ωB97M-V": 0.96}, "agreement": "The slab's 4 methods with dispersion span 0.74 eV, or 231% of r²SCAN+rVV10's value.", "zero_point_term_to_add_eV": {"r²SCAN+rVV10": -0.04}}, {"quantity": "adsorption energy", "definition": "The energy of the adsorbed complex less that of the reactants apart. It's negative where the gas binds, before it reacts. Only places near the reacting sites were searched.", "eV": {"r²SCAN+rVV10": -0.29, "HSE06-D3(BJ)": -0.22, "rev-vdW-DF2": -0.18, "RPBE": 0.22, "ωB97M-V": -0.28}, "agreement": "The slab's 4 methods with dispersion agree on the sign, and span 0.11 eV, or 38% of r²SCAN+rVV10's value. RPBE, without dispersion, has the opposite sign to r²SCAN+rVV10.", "zero_point_term_to_add_eV": {"r²SCAN+rVV10": 0.03}}, {"quantity": "reaction energy", "definition": "The energy of the path's end less that of the reactants apart. It's negative where the step releases energy. The product is the minimum in which this path ends, and may not be the lowest.", "eV": {"r²SCAN+rVV10": -0.32, "HSE06-D3(BJ)": -0.1, "rev-vdW-DF2": -0.32, "RPBE": 0.3, "ωB97M-V": -0.23}, "agreement": "The slab's 4 methods with dispersion agree on the sign, and span 0.22 eV, or 69% of r²SCAN+rVV10's value. RPBE, without dispersion, has the opposite sign to r²SCAN+rVV10.", "zero_point_term_to_add_eV": {"r²SCAN+rVV10": -0.01}}, {"quantity": "reaction energy to the lowest product found", "definition": "The energy of the same bond's splitting, to the lowest product of a separate search over sites and conformers, which a learned potential proposed and DFT relaxed. No path to that product was calculated. This case's series take this value. In it N61 is bonded to F63, F64 and S56; F62 is bonded to Zn49.", "eV": {"r²SCAN+rVV10": -0.85, "HSE06-D3(BJ)": -0.69, "rev-vdW-DF2": -0.84, "RPBE": -0.27, "ωB97M-V": -0.84}, "agreement": "The slab's 4 methods with dispersion agree on the sign, and span 0.16 eV, or 19% of r²SCAN+rVV10's value. RPBE, without dispersion, has the same sign as r²SCAN+rVV10."}], "rate_constants": {"about": "log₁₀ of rates in s⁻¹ over one saddle at one site, by harmonic transition-state theory. Each takes its method's energies, and r²SCAN+rVV10's quantum vibrations of the atoms that the zero-point terms cover, with those under 50 cm⁻¹ raised to that. The spread is that of the methods with dispersion. It isn't the whole error, since tunnelling, other paths, anharmonic motion and the other atoms' entropy are left out. None is given where a barrier is too low for the theory, or from a molecule that the method binds by under 3kT. They haven't been checked against measurements, and aren't rates of growth or etching.", "tables": [{"of": "From the gas over the saddle. It's for a free site and an ideal gas at 1 Torr, and holds while adsorbed molecules mostly desorb again. None is given where they would mostly fill the site.", "rates": [{"celsius": 25, "log10_per_second": {"r²SCAN+rVV10": 0.6, "HSE06-D3(BJ)": -8.5, "rev-vdW-DF2": 0.3, "RPBE": -9.7, "ωB97M-V": -10.6}, "spread_in_decades": 11.2}, {"celsius": 250, "log10_per_second": {"r²SCAN+rVV10": 1.1, "HSE06-D3(BJ)": -4.1, "rev-vdW-DF2": 1.0, "RPBE": -4.8, "ωB97M-V": -5.2}, "spread_in_decades": 6.3}, {"celsius": 600, "log10_per_second": {"r²SCAN+rVV10": 1.6, "HSE06-D3(BJ)": -1.5, "rev-vdW-DF2": 1.5, "RPBE": -1.9, "ωB97M-V": -2.2}, "spread_in_decades": 3.8}]}, {"of": "From the adsorbed complex over the saddle. The molecule can desorb instead, so this doesn't rank gases by how readily they react.", "rates": [{"celsius": 25, "log10_per_second": {"r²SCAN+rVV10": 7.0, "HSE06-D3(BJ)": -0.9, "rev-vdW-DF2": 8.7, "RPBE": null, "ωB97M-V": -3.9}, "spread_in_decades": 12.6}, {"celsius": 250, "log10_per_second": {"r²SCAN+rVV10": 9.1, "HSE06-D3(BJ)": 4.7, "rev-vdW-DF2": 10.1, "RPBE": null, "ωB97M-V": 2.9}, "spread_in_decades": 7.2}, {"celsius": 600, "log10_per_second": {"r²SCAN+rVV10": 10.3, "HSE06-D3(BJ)": null, "rev-vdW-DF2": null, "RPBE": null, "ωB97M-V": 6.6}}]}, {"of": "Backwards from the path's end over the saddle.", "rates": [{"celsius": 25, "log10_per_second": {"r²SCAN+rVV10": 6.0, "HSE06-D3(BJ)": 0.7, "rev-vdW-DF2": 5.7, "RPBE": 6.2, "ωB97M-V": -3.6}, "spread_in_decades": 9.6}, {"celsius": 250, "log10_per_second": {"r²SCAN+rVV10": 8.6, "HSE06-D3(BJ)": 5.5, "rev-vdW-DF2": 8.4, "RPBE": 8.7, "ωB97M-V": 3.1}, "spread_in_decades": 5.5}, {"celsius": 600, "log10_per_second": {"r²SCAN+rVV10": 9.9, "HSE06-D3(BJ)": 8.1, "rev-vdW-DF2": 9.8, "RPBE": 10.0, "ωB97M-V": 6.7}, "spread_in_decades": 3.2}]}]}, "states": {"about": "All of these are r²SCAN+rVV10's, unless a key names another method. An atom's number is its place in the cell, and a bonded neighbour is any atom within about 1.3 times the sum of the covalent radii, which at a saddle can be a mere contact. Energies count from the surface before the step, with any arriving gas far away. An imaginary wavenumber is from DFT's curvature along a direction that the optimiser's model gave, so its size is a lower limit. A slab's gap and edges are those of the whole thin slab at its k-points, surface states and underside included, so they aren't the material's own. Those points omit Γ, so they can overstate even the slab's gap, and serve only to compare states. Where a molecule has no bound empty level, its LUMO is a state of its box. The dipole is the whole cell's, and is positive where its positive end is on top.", "in_order": [{"state": "the surface before the step", "is": "a minimum", "bonded_neighbours_Å": {"Zn49": "S56 2.25, S60 2.25, S43 2.27"}, "bader_charges_e": {"Zn49": 0.93}, "gap_eV": {"r²SCAN+rVV10": 3.61, "HSE06-D3(BJ)": 4.31}, "band_edges_from_the_vacuum_eV": {"r²SCAN+rVV10": {"highest_filled": -6.5, "lowest_empty": -2.9}, "HSE06-D3(BJ)": {"highest_filled": -6.94, "lowest_empty": -2.63}}, "dipole_e_Å": 0.0}, {"state": "the arriving gas", "is": "a molecule of NF₃", "lengths_Å": {"F62–N61": 1.38}, "bonded_neighbours_Å": {"N61": "F63 1.38, F64 1.38, F62 1.38", "F62": "N61 1.38"}, "bader_charges_e": {"N61": 0.88, "F62": -0.29}, "homo_lumo_gap_eV": {"r²SCAN+rVV10": 8.08, "HSE06-D3(BJ)": 9.71}}, {"state": "the adsorbed complex", "is": "a minimum off the path, the lowest that was found with the gas whole, which may lie at another site", "energy_eV": -0.29, "lengths_Å": {"F62–N61": 1.37, "N61–Zn49": 2.54, "F64–Zn49": 3.25}, "bonded_neighbours_Å": {"Zn49": "S56 2.26, S60 2.26, S43 2.28", "N61": "F62 1.37, F63 1.37, F64 1.37", "F62": "N61 1.37", "F64": "N61 1.37"}, "bader_charges_e": {"Zn49": 0.95, "N61": 0.83, "F62": -0.28, "F64": -0.28, "sum over the atoms from the gas": -0.01}, "gap_eV": {"r²SCAN+rVV10": 3.62, "HSE06-D3(BJ)": 4.32}, "dipole_e_Å": 0.11}, {"state": "the path's start", "is": "a minimum", "energy_eV": -0.24, "lengths_Å": {"F62–N61": 1.42, "Zn49–F62": 2.56}}, {"state": "the saddle", "is": "a saddle", "energy_eV": 0.03, "lengths_Å": {"F62–N61": 1.82, "Zn49–F62": 1.99}, "imaginary_wavenumber_per_cm": 94, "bonded_neighbours_Å": {"Zn49": "F62 1.99, S60 2.27, S56 2.29, S43 2.36", "N61": "F64 1.33, F63 1.35", "F62": "Zn49 1.99"}, "bader_charges_e": {"Zn49": 1.06, "N61": 0.78, "F62": -0.52, "sum over the atoms from the gas": -0.28}, "gap_eV": {"r²SCAN+rVV10": 1.26, "HSE06-D3(BJ)": 1.95}, "dipole_e_Å": 0.02}, {"state": "the path's end", "is": "a minimum", "energy_eV": -0.32, "lengths_Å": {"F62–N61": 2.72, "Zn49–F62": 1.82}, "bonded_neighbours_Å": {"Zn49": "F62 1.82, S60 2.32, S56 2.33, S43 2.44", "N61": "F64 1.37, F63 1.41, S55 1.85", "F62": "Zn49 1.82"}, "bader_charges_e": {"Zn49": 1.12, "N61": 0.4, "F62": -0.77, "sum over the atoms from the gas": -0.98}, "gap_eV": {"r²SCAN+rVV10": 2.53, "HSE06-D3(BJ)": 3.51}, "dipole_e_Å": -0.31, "other_bonds_since_the_reactants": "S55–N61 formed"}]}, "structures": {"about": "Positions in Å of the reacting groups and the atoms that hold them, with the vacuum along +z. The minima and saddles are r²SCAN+rVV10's. The slab is periodic in its plane, so two bonded atoms may be printed a cell apart.", "the path's start": "S43 3.80 12.09 11.83; Zn49 3.78 10.39 13.36; S55 5.71 14.69 13.85; S56 5.69 9.31 13.87; S60 1.89 9.28 13.85; N61 3.85 12.86 16.05; F62 3.25 11.70 15.49; F63 4.98 12.32 16.62; F64 3.05 13.06 17.14", "the saddle": "S43 3.81 12.05 11.89; Zn49 3.76 10.47 13.64; S55 5.72 14.83 13.73; S56 5.69 9.26 13.86; S60 1.86 9.23 13.87; N61 4.75 12.97 15.15; F62 3.67 11.52 15.33; F63 5.89 12.39 15.61; F64 4.31 13.65 16.21", "the path's end": "S43 3.79 12.03 11.85; Zn49 3.73 10.65 13.87; S55 5.71 14.88 13.56; S56 5.64 9.34 13.92; S60 1.89 9.22 13.87; N61 5.65 13.51 14.80; F62 3.40 12.00 15.05; F63 7.01 13.30 15.12; F64 5.18 14.09 15.95"}, "run_times": ["search for the step's paths with the learned potential PET-MAD and D3(BJ) (64 atoms): 529 s on 16 vCPUs (AMD EPYC).", "starts for a second search with the learned potential PET-MAD and D3(BJ) (64 atoms): 145 s on 8 vCPUs (Intel Xeon).", "searches for saddles and their ends with a learned potential, and not DFT (64 atoms): 55 s on one shared H100.", "single points on a second search's paths with the learned potential PET-MAD and D3(BJ) (64 atoms): 41 s on 4 vCPUs (Intel Xeon).", "r²SCAN+rVV10 relaxation, with the learned potential PET-MAD choosing the steps, 8 runs (60 to 64 atoms): 51 to 198 s each on 16 vCPUs (AMD EPYC, AMD EPYC 9755, Intel Xeon, Intel Xeon 6975P-C).", "r²SCAN+rVV10 single point, with a search for lower electronic states, 11 runs (60 to 64 atoms): 77 to 229 s each on 16 vCPUs (AMD EPYC, AMD EPYC 9755, Intel Xeon).", "r²SCAN+rVV10 relaxation of a molecule in the DFT code, with the learned potential PET-MAD choosing the steps (4 atoms): 17 s on 8 vCPUs (AMD EPYC).", "r²SCAN+rVV10 single point of a molecule in the DFT code, with a search for lower electronic states (4 atoms): 14 s on 8 vCPUs (AMD EPYC).", "r²SCAN+rVV10 search for saddles and their ends in the DFT code, with the learned potential PET-MAD choosing the steps (64 atoms): 1,878 s on 16 vCPUs (AMD EPYC).", "rev-vdW-DF2 single point, with a search for lower electronic states, 2 runs (60 to 64 atoms): 105 to 163 s each on 16 vCPUs (AMD EPYC 9755, Intel Xeon).", "RPBE single point, with a search for lower electronic states, 2 runs (60 to 64 atoms): 93 to 98 s each on 16 vCPUs (AMD EPYC 9755, Intel Xeon).", "HSE06-D3(BJ) single point, with a search for lower electronic states (64 atoms): 19 s on one H100.", "ωB97M-V single point, with a search for lower electronic states (64 atoms): 80 s on one H100.", "rev-vdW-DF2 single point of a molecule in the DFT code, with a search for lower electronic states (4 atoms): 11 s on 8 vCPUs (AMD EPYC).", "RPBE single point of a molecule in the DFT code, with a search for lower electronic states (4 atoms): 6 s on 8 vCPUs (AMD EPYC).", "HSE06-D3(BJ) single point of a molecule in the DFT code, with a search for lower electronic states (4 atoms): 12 s on 8 vCPUs (AMD EPYC).", "ωB97M-V single point of a molecule in the DFT code, with a search for lower electronic states (4 atoms): 63 s on 8 vCPUs (AMD EPYC).", "HSE06-D3(BJ) single point, with a search for lower electronic states (60 atoms): 471 s on 16 vCPUs (AMD EPYC).", "ωB97M-V single point, with a search for lower electronic states (60 atoms): 3,106 s on 16 vCPUs (Intel Xeon).", "rev-vdW-DF2 single points on 3 structures in the DFT code, with a search for lower electronic states (64 atoms): 190 s on 16 vCPUs (AMD EPYC).", "RPBE single points on 3 structures in the DFT code, with a search for lower electronic states (64 atoms): 364 s on 16 vCPUs (Intel Xeon).", "HSE06-D3(BJ) single points on 3 structures in the DFT code, with a search for lower electronic states (64 atoms): 1,759 s on 16 vCPUs (Intel Xeon).", "ωB97M-V single points on 3 structures in the DFT code, with a search for lower electronic states (64 atoms): 15,579 s on 16 vCPUs (Intel Xeon).", "r²SCAN+rVV10 force constants by finite differences in the DFT code, 4 runs (60 to 64 atoms): 511 to 1,284 s each on 16 vCPUs (AMD EPYC 9755, Intel Xeon 6975P-C).", "r²SCAN+rVV10 force constants by finite differences in the DFT code (4 atoms): 47 s on 8 vCPUs (AMD EPYC)."]}